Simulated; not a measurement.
{"formula": "La2Ni4AgSb3", "space_group": "P-4m2", "property": "Mössbauer parameters", "of": {"nucleus": "121Sb"}, "method": {"name": "r²SCAN", "program": "dft", "known_error": "In our tests its isomer shifts missed 16 measured ones by 0.5 mm/s on average, and its quadrupole couplings missed 83 measured ones of various elements, three of them Sb's, by 10% in the median."}, "notes": ["The parameters are for atoms at rest. Velocities are for the γ ray of 37.13 keV. The coupling is eQVzz, for the ground level's tabulated quadrupole moment Q of −543 mb (Stone, IAEA, INDC(NDS)-0833, 2021). A site's number counts its element's sites in the structure's order.", "The isomer shift is against InSb, from the density at the nucleus by a straight line that is fitted to the measured shifts of 16 sites. In our tests that line put InSb itself at +0.47 mm/s, and not at zero. How well it ranks similar crystals hasn't been tested.", "Spin–orbit coupling is left out, which can move the gradients at and beside Sb. In our tests it moved some heavy elements' by next to nothing, and Bi's in Bi₂Se₃ by over half."], "structure": {"cell": {"a": 4.435, "c": 10.033}, "sites": [["La", "2g", 0, 0.5, 0.2412], ["Ni", "1a", 0, 0, 0], ["Ni", "1b", 0.5, 0.5, 0], ["Ni", "2g", 0, 0.5, 0.6241], ["Ag", "1c", 0.5, 0.5, 0.5], ["Sb", "1d", 0, 0, 0.5], ["Sb", "2g", 0, 0.5, 0.8723]], "relaxed_in": "r²SCAN", "starting_structure": "a calculated one from the Alexandria database"}, "values": {"sites": {"Sb1": {"isomer_shift_mm_per_s": 1.76, "quadrupole_coupling_mm_per_s": 3.17, "Vzz_1e21_V_per_m2": -7.23, "asymmetry": 0, "Vzz_axis": "along c"}, "Sb2": {"isomer_shift_mm_per_s": 2.28, "quadrupole_coupling_mm_per_s": 0.89, "Vzz_1e21_V_per_m2": -2.04, "asymmetry": 0.39, "Vzz_axis": "at right angles to c"}}, "mean_isomer_shift_mm_per_s": 2.11}, "ground_state": {"method": "r²SCAN", "program": "dft", "energy_above_hull_meV_per_atom": 24, "magnetic_order": "none"}, "notes_on_the_results": {"notes": ["By Löwdin's projections, Sb1's valence shell holds 1.58 s and 3.83 p electrons, of which the p orbital along the axis of Vzz holds 1.28 electrons, and the two across it 1.28 each on average; Sb2's valence shell holds 1.53 s and 3.77 p electrons, of which the p orbital along the axis of Vzz holds 1.27 electrons, and the two across it 1.25 each on average. These counts move charge from anions to cations, so they compare only between sites with like neighbours, and to about 0.03 electron. In our tests an imbalance of under 0.2 electron followed the gradient poorly. In a few test crystals an s electron was worth about −19 mm/s of shift, and a p electron +1."]}, "run_times": {"this_property": ["r²SCAN single point with electric field gradients, 2 runs (10 atoms): 28 s (968 k-points) and 52 s (2,028 k-points) on 16 vCPUs (AMD EPYC).", "r²SCAN single point (10 atoms, 432 k-points): 65 s on 4 vCPUs (AMD EPYC).", "Together these used 26 vCPU-minutes."]}}